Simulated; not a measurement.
{"formula": "Nb5Si3B", "space_group": "P6_3/mcm", "property": "optical response and colour of a metal", "method": {"name": "r²SCAN", "program": "dft", "known_error": "In our tests on 21 metals, its reflectance near 633 nm missed the measured one by 4 percentage points in the median, but by 19 to 28 in copper, TiN and AuAl₂, and in an earlier test by 38 in VN."}, "notes": ["The spectrum is that of independent particles, without local fields or spin–orbit coupling. The free electrons' damping isn't calculated, but taken as 0.1 eV. The transitions between bands are smeared by 0.1 eV, and their lifetimes, which would smooth peaks and dips, are left out.", "A reflectance is a flat surface's at normal incidence, and the colour is that of its mirror reflection in daylight. They and ε are means over polarisations. The film is free-standing and has that mean ε, and the sunlight is AM1.5G. The sphere is far smaller than the wavelength, and a value for a range is a mean over photon energy.", "The lowest plasmon is taken as the first energy at which ε₁ rises through zero with an ε₂ under 2, or under 5 if that zero is sharp. The strongest peak of energy loss can lie far higher. Over 8 eV ε₁ often grazes zero, so the plasmon can be many eV wide, and another zero could have counted. Its energy hasn't been tested against measurement."], "values": {"unscreened_plasma_energy_of_free_electrons_eV": 3.52, "least_unscreened_plasma_energy_over_polarisations_eV": 3.36, "polarisation_of_plasmon_and_onset": "along c", "lowest_plasmon_eV": 21.49, "interband_onset_eV": null, "reflectance_percent": {"450 nm": 48, "550 nm": 54, "633 nm": 55, "650 nm": 55}, "permittivity_at_633_nm": {"ε1": 0.8, "ε2": 22}, "interband_ε2": {"0.5 eV": 73, "0.75 eV": 65, "1 eV": 43, "1.25 eV": 34, "1.5 eV": 25, "2 eV": 22, "3 eV": 16, "5 eV": 13}, "colour_CIELAB": {"L*": 78, "a*": 0, "b*": 5, "C*": 5}, "sunlight_absorbed_by_an_opaque_piece_percent": 41, "daylight_through_a_10_nm_film_percent": 22, "width_of_hyperbolic_range_eV": 0.0, "absorption_of_a_small_sphere_in_water_um2_per_um3": {"400 to 700 nm": 13, "700 to 1350 nm": 4.8}, "mean_interband_ε2_from_800_to_2500_nm": 46}, "structure": {"cell": {"a": 7.639, "c": 5.262}, "sites": [["Nb", "4d", "1/3", "2/3", 0], ["Nb", "6g", 0.2473, 0, 0.25], ["Si", "6g", 0.5978, 0, 0.25], ["B", "2b", 0, 0, 0]], "relaxed_in": "r²SCAN", "starting_structure": "a calculated one from the Materials Project"}, "ground_state": {"method": "r²SCAN", "program": "dft", "energy_above_hull_meV_per_atom": 0, "magnetic_order": "none"}, "notes_on_the_results": {"notes": ["The free electrons' plasma energy is 3.52 eV (3.4 across c and 3.8 along c). The plasmon is given for light polarised along c, where the crystal conducts best. That polarisation's ε₁ first rises through zero at 2.48 eV, but with an ε₂ of 16 that is too damped to count as a plasmon. The lowest zero that is sharp, or has little loss, is the plasmon at 21.49 eV.", "For light polarised along c, the ε₂ of the transitions between bands is already over 1 at 0.3 eV, the lowest energy that is looked at, so no onset is given. A clear window, in which it stays under 1 just above the plasmon, is looked for only where the plasmon lies under 5 eV.", "At 633 nm, by axis, ε is 3.1 + 21i across c and −3.8 + 24i along c. Depending on the polarisation, it reflects 53% across c and 60% along c, a contrast of 7 points.", "The absorption of a small sphere of it in water has no strong, clear peak between 0.5 and 5 eV, but rises to 36 μm² per μm³ by 5 eV. The sphere's plasmon needs ε₁ near −3.5 and a small ε₂.", "From 1.58 eV to 2.48 eV, ε₁ is negative for one polarisation and positive for another, and that is the widest of several such stretches. But to count as hyperbolic it has to be larger in size than ε₂ in both, and no such range is 0.05 eV wide. Within that stretch it comes nearest at 1.92 eV, where ε is 3.2 + 21i across c and −4.3 + 25i along c."]}, "run_times": {"this_property": ["r²SCAN single point with independent-particle optics (18 atoms, 288 k-points, 132 empty bands): 27 min on 4 vCPUs (AMD EPYC)."]}}